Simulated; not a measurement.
{"formula": "CsRbCaH4", "space_group": "I4mm", "property": "Bader charges", "method": {"name": "r²SCAN, with Bader's analysis of the density", "program": "our DFT code", "known_error": "In our tests on over 100 crystals, our DFT code's and VASP's mean charges of an element differed by 0.01 e in the median, and by about 0.3 e at most, in perchlorates, where our DFT code's match a calculation with all the electrons."}, "notes": ["A Bader charge is not an oxidation state: in a salt it's usually smaller, and in an alloy it also counts how the atoms share the space.", "Our own script averages the atoms' charges, and gives any maximum of the density on a bond between two like atoms of a non-metal or metalloid to those atoms.", "The remaining notes are on the crystal's structure and ground state.", "The gap in r²SCAN is typically 20 to 30% too narrow, by our tests."], "values": {"mean_charges_e": {"Cs": 0.76, "Rb": 0.8, "Ca": 1.5, "H": -0.76}, "mean_basin_volumes_Å3": {"Cs": 39.8, "Rb": 31.2, "Ca": 14.4, "H": 17.4}}, "structure": {"cell": {"a": 4.537, "c": 15.194}, "sites": [["Cs", "2a", 0, 0, 0], ["Rb", "2a", 0, 0, 0.2942], ["Ca", "2a", 0, 0, 0.6501], ["H", "2a", 0, 0, 0.4972], ["H", "2a", 0, 0, 0.8004], ["H", "4b", 0, 0.5, 0.1529]], "relaxed_in": "r²SCAN", "starting_structure": "a calculated one from the Alexandria database"}, "ground_state": {"method": "r²SCAN", "program": "our DFT code", "energy_above_hull_meV_per_atom": 6, "magnetic_order": "none"}, "run_times": {"this_property": ["Our DFT code, r²SCAN single point with Bader charges (7 atoms, 243 k-points): 9 s on 4 vCPUs (Intel Xeon)."]}}